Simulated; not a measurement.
{"film": "RuAl", "face": "RuAl(100)", "precursor": "Ru(dmbd)(CO)3", "co_reactants": ["AlH3(N(CH3)3)"], "abbreviations": {"dmbd": "2,3-dimethylbutadiene, C6H10"}, "about": "A calculated cycle of thermal atomic layer deposition (ALD), in growth on one face of the film itself, so it says nothing of nucleation on another material. Its values are calculated, and use a measurement only where they say so. The precursor and the process may never have been tried, and volatility wasn't calculated. * marks an adsorbed species, (g) a gas and (s) a solid. Formulas show which atoms are joined, and no multiple bonds.", "caveat": "In rev-vdW-DF2's tests of this slab with Cl, CO and an adatom, a finer k-mesh than the energies' moved an energy of adsorption by up to 0.02 eV (0.9%), a wider cell (where the site was the same) by 0.02 eV (0.9%), and more held layers by 0.02 eV (1.2%), where the percentages are of those energies' mean size.", "series": ["Thermal ALD on RuAl(100) with AlH3(N(CH3)3), in which the metal's precursor changes", "Thermal ALD on RuAl(100) from Ru(dmbd)(CO)3, in which the co-reactant changes", "Thermal ALD from Ru(dmbd)(CO)3 and AlH3(N(CH3)3), in which the film or its face changes"], "conditions": "Ru(dmbd)(CO)3 at 10 Pa for 2 s, then AlH3(N(CH3)3) at 100 Pa for 10 s, each followed by 5 s in vacuum.", "method": {"slab": "The slab was cut from the crystal at rev-vdW-DF2's lattice (a = 2.993 Å), and is 8.8 Å thick, with its lowest 57% of atoms held and Al outermost. In rev-vdW-DF2 it had the lowest surface energy of 8 endings of 5 low-index faces that aren't polar, each in its smallest cell, at chemical potentials midway between those of the film's equilibria with its two neighbouring solids.", "dft": "Plane-wave PAW DFT in our DFT code. Each adsorbed fragment and each step was calculated alone on a slab about 11 to 14 Å wide. Learned potentials proposed poses and paths, and rev-vdW-DF2 gave the structures and the adsorbates' harmonic vibrations. r²SCAN+rVV10, optB88-vdW and RPBE are single points on those. optB88-vdW is close kin to rev-vdW-DF2, so their agreement shows little. RPBE has no dispersion, and can leave a molecule unbound on those structures, which acts as a false barrier to its landing, so its kinetics means little for bulky precursors.", "network": "The steps were listed by rule: the loss of each ligand, the scissions of small fragments, chosen transfers of H and of ligands, and the ways to volatile products. A step outside that list may be faster. A metal complex or silane that any of our cycles doses is taken only in the pose in which it lands, even where a step makes it on the face. Some have a form that is lower by 0.2 to about 2 eV, so such a step can be far too slow. A larger ligand breaks down only by the one or two routes that a rough search with the learned potential PET-MAD found easiest, and takes H in one order. That choice matters: for one Ru precursor, adding other cycles' carbon fragments cut the growth 7 to 600 times, and the precursor's own deposition thousands of times. The co-reactant by itself runs on all this cycle's steps, which depend on the precursor's ligands, so its own deposit, and whether growth counts as self-limited, can differ greatly between cycles on one face.", "rates": "Harmonic transition-state theory, on the adsorbates' own modes less a saddle's lowest, with those under 50 cm⁻¹ raised to that, and ideal gases with their full entropy. There's no tunnelling, and equivalent paths count once. Diffusion and a molecule's landing in its adsorbed state are assumed to have no barrier. An atom joins or leaves a solid, with no barrier, as a bare adatom. On a flat face a lone one usually lies well above the solid, so the last ligand may leave more easily at a real step or island. A metal atom can also do so with one of the face's O, as at a kink, and in a further run with one halogen. Either can give etching, which may or may not be real. Where DFT's layers of a compound film's own elements, or of Al or Zn, gather into islands, atoms also pass straight between those and the solids, which can speed etching as well as growth, though a step's values are a lone adatom's. Other atoms first have to leave theirs.", "simulation": "Our own mean-field rate equations, with 15 sites a nm² and nothing fitted to measurements, ran from the clean face for up to 100 cycles. Residues can go on building up for thousands, so even a growth that isn't marked as still changing may later fall, or stop. By-products never return, one with a metal, Si or B but no C or H leaves no faster than its vapour pressure in that functional allows (where it isn't also a reactant, and the calculated solids and 100 Pa of O2 can make it up; RPBE's is often many powers of ten above the others', and can give false etching), and the face keeps its structure. In a cycle, residues stay on top and block the face, and a solid that their chemical potentials favour is only noted. The precursor was also run by itself, on the steps that all its cycles on this face share, and once more with its metal's carbides, nitrides, oxides and phosphides free to grow and one atomic layer of the film within reach. Any carbon of its own can also become graphite, with no barrier, in a third such run, and in no other. In those three its own O, and its N except on a nitride, are crowded as its other fragments are. No other solid has a surface of its own, so the model can miss the growth of an oxide that ends a real window. The cycles ended sooner only where they repeated exactly, or were very slow to integrate. Any others are marked as still changing if their deposit varied by over 5% plus 0.005 atoms a nm² in the last 30, unless they swing. A swing's mean can depend on the time steps. The metal and each calculated compound of the film's two elements can grow, with no barrier to nucleation or to mixing, though a bare metal atom reaches a compound only through its pure solid, and one atomic layer of the earlier film can react in each cycle, or in the whole of a reactant's run by itself. Many windows rest on that depth. Bare foreign adatoms that are under 1e-20 a site name no solid, unless the face also holds islands of them, or bare carbon chains.", "crowding": "A fragment's binding weakens as in DFT's layers of it, or of one with the same two or more atoms other than H, and steeply beyond the densest, which a small cell can make too sharp for a large ligand. Any other, and NH3, is raised by the layer's spreading pressure times its van der Waals footprint, and if it's volatile by at most its binding. Any attraction in DFT's layers is left out, unless single atoms gather into islands. A gas with a calculated vapour pressure counts as volatile above 1e-4 Pa, a sharp switch that can itself start or stop the growth. Only this cycle's own layers lend their curves, so another cycle on this face may crowd the same fragment differently. A molecule that may lie on top of the layer takes almost no room, so one that evaporates slowly can pile up past a layer. A metal complex's saddle is raised as its reactants are, and any other by the mean of its two sides. There are no hydrogen bonds between unlike species, so NH3 and H2O are hindered too much. In 5678 of our rev-vdW-DF2 calculations of a fragment or a saddle in a layer of another, made after this rule was chosen, the mean rise was 0.52 eV, and 0.80 eV by this rule, whose mean error was 0.50 eV (77% of the rises' mean size). 40% of those layers were of O, CO, Cl or F, and 75% on pure metals. A full layer can jam, since a step's products need their whole size in it, which can give a false lack of growth. Growth can be very sensitive to those sizes: making one residue 7% smaller cut one cycle's a hundredfold, and giving fragments that differ only in H their own sizes, in place of one, moved some onsets by over 200 K, in several functionals alike. The model also assumes that H crowds only H, that bare metal atoms crowd only each other, that a co-reactant's own O, N, halogen, Si, B, Al or Zn species crowd only each other (but for O beside a halide or oxide precursor), and that all the rest crowd each other. In DFT's layers those groups do crowd each other. The assumption stands in for a real layer's defects and for reactions on top of it, so the groups' amounts can add up to more than a real face holds. One further run has a single group. Where a layer was calculated in two cells, and its lone fragment binds more strongly in the wider one than in the narrower, that gain is left out, as is any smaller repulsion. Once off its Al, the alane's amine is crowded with the precursor's residues, on its own layer's curve, but is raised by at most its binding."}, "checks_against_measurements": ["This model missed our pass mark against published processes (70% of each outcome right, and temperatures within 50 K, better than guessing their median and 75% in order). So did an earlier version, whose cases guided its changes. It ran at its own doses, on flat faces, and is fitted to no case, but wasn't built blind to any. Growth counted, self-limited or not, at any temperature that the paper tried, unless one foreign solid stayed favoured. The figures are rev-vdW-DF2's. Its new cases are too few for a pass. Of 6 processes that grew the metal, it grew it in 3, but all of those are just old cases with one more dose. In 6 that grew an oxide or a nitride, it grew no metal, but nothing else either. For 7 precursors, its temperatures of decomposition were a mean 219 K from the published ones (42% of the absolute temperature; +162 K with its sign), or 120 K (23%; +40 K) if their carbon can become graphite, against 85 K for guessing their median. Many of the published ones are only upper bounds, and one is disputed. On the old cases, which are no test of the changes, it grew the metal in 19 of the 24 that did (RPBE in 4, and rev-vdW-DF2 in 2 if every adsorbate crowds every other), and wrongly in 3 of the 11 that didn't. It was off by 78 K (16%; +58 K) in 18 lowest reported temperatures of growth, against 47 K for guessing, and by 267 K (50%; +255 K) in 8 of decomposition, or 126 K (24%; +37 K) with graphite, against 86 K. Temperatures outside 50 to 650 °C count as those ends, and without graphite 9 of the 15 precursors didn't decompose below 650 °C. Most of the processes that grew the metal burn the ligands of Ru, Rh or Ir, and none confirms the model's growth from a chloride, or of a silicide or an aluminide.", "Against the tabulated enthalpies of 26 whole reactions of 12 precursors (halides, carbonyls and RuO₄), for each molecule of precursor, the mean absolute error was 1.57 eV (47% of the mean size) in rev-vdW-DF2, 1.59 (47%) in r²SCAN+rVV10, 1.94 (57%) in optB88-vdW and 1.76 (52%) in RPBE. Every one was too far uphill in every method, so the methods' spread doesn't show this error. VASP repeated three of them in all but RPBE, and was a further 0.05 to 0.36 eV uphill (2% to 13% of the error). In rev-vdW-DF2, 93 differences between them of over 0.3 eV (5.1 on average) were 15% off, and 95% had the right sign. So rev-vdW-DF2 missed our pass mark (0.5 eV and 15%). For 3 that burn two precursors' ligands, the mean absolute error was 5.53 eV (8.9% of the mean size) in rev-vdW-DF2, 4.46 (7.1%) in r²SCAN+rVV10, 5.67 (9.1%) in optB88-vdW and 4.88 (7.8%) in RPBE. So rev-vdW-DF2 missed our pass mark (the same).", "Against 15 barriers of small molecules on Ru, Rh, Ir and NiAl, derived from measurements (three are those of functionals that match molecular beams, one of them RPBE), the mean absolute error was 0.41 eV (46% of the mean size) in rev-vdW-DF2, 0.50 (55%) in r²SCAN+rVV10, 0.35 (39%) in optB88-vdW and 0.16 (18%) in RPBE. On average rev-vdW-DF2 put the 7 from the gas 0.56 eV (77%) too low, the 5 splittings on the surface 0.29 eV (31%) too low and the 3 recombinations 0.28 eV (22%) too high. In rev-vdW-DF2, 29 differences between them of over 0.2 eV (0.87 on average) were 58% off, and 86% had the right sign. So rev-vdW-DF2 missed our pass mark (0.2 eV and 25%, with differences under 50% off and 85% right in sign). RPBE met it. Trends between faces are barely tested. No measured case had a halogen, a precursor or a large ligand, or was on Mo or a silicide.", "Against 9 binding energies of H, O and small molecules on Ru, Rh and Ir, derived from measurements, the mean absolute error was 0.33 eV (29% of the mean size) in rev-vdW-DF2, 0.49 (43%) in r²SCAN+rVV10, 0.33 (29%) in optB88-vdW and 0.29 (25%) in RPBE. In rev-vdW-DF2, all of them were too strong. RPBE's error is mostly that of NH₃ and two alkanes, which it binds too weakly or not at all. In rev-vdW-DF2, 7 differences between them of over 0.2 eV (0.61 on average) were 25% off, and 100% had the right sign. So rev-vdW-DF2 missed our pass mark (0.2 eV and 25%, with differences under 50% off and 85% right in sign). Trends between faces are barely tested. No measured case had a halogen, a precursor or a large ligand, or was on Mo or a compound."], "this_network": {"fragments": 97, "steps": {"with a saddle": 143, "with no saddle on their lowest proposed path": 2, "with an estimated top": 2}, "layers": 20}, "how_steps_are_given": "Each functional's list is the reaction energy and the barrier (electronic, in eV), and log10 of the rate constant per second at 200, 300 and 400 °C. All are for the bare face, and count from reactants that lie apart, so crowding changes them. A rate is the constant times each reactant's coverage, and a landing's is for one site at its dose's pressure. The bonds and the prefactor are rev-vdW-DF2's, and the prefactor goes with the electronic barrier at 300 °C. The lists of fastest steps rank only scissions, chosen transfers and desorption, and not additions or most other reverse steps, which may be faster.", "cycle": {"simulation": "rev-vdW-DF2's at 400 °C", "outcome": "unlimited growth, off the film's composition, with solid C favoured; the co-reactant by itself, from the clean face, goes on depositing its own metal", "its last cycle's balance for each Ru atom, to two figures, without traces but with side reactions, which an endless supply of gas can make huge": "Ru(dmbd)(CO)3(g) + 2.5e+06 AlH3(N(CH3)3)(g) → 0.1 Ru4Al13(s) + 0.57 RuAl6(s) + 720000 Al(s) + 1.8e+06 AlH3(g) + 0.99 dmbd(g) + 2.5e+06 N(CH3)3(g) + 2.3 CO(g) + 1.1e+06 H2(g) + 0.63 CH4(g) + 0.64 H2O(g)", "route": "One closed route along that cycle's net flows, for one unit of RuAl6. Others run beside it, so its net reaction needn't be the balance.", "net": {"reaction": "Ru(dmbd)(CO)3(g) + 6 AlH3(N(CH3)3)(g) → RuAl6(s) + dmbd(g) + 6 N(CH3)3(g) + 3 CO(g) + 9 H2(g)", "electronic energy, and free energy at 200, 300 and 400 °C with each gas at 1 bar, in eV": {"rev-vdW-DF2": [0.76, -6.96, -8.44, -9.94], "r²SCAN+rVV10": [0.9, -6.81, -8.3, -9.79], "optB88-vdW": [1.79, -5.92, -7.41, -8.9], "RPBE": [-0.98, -8.69, -10.18, -11.67]}, "agreement": "The functionals agree on the sign at 300 °C, where they differ by up to 2.77 eV, or 32% of its mean size.", "by_other_methods": {"about": "Enthalpy at 298 K, partly from measurement. The gases and the solid's free atoms are in each method, in Gaussians, with rev-vdW-DF2's vibrations. The atoms condense by their elements' measured enthalpies of sublimation (CRC Handbook, 2000), and a compound forms from its elements in rev-vdW-DF2. It has no spin–orbit coupling, whose lowering of a heavy atom would put deposition further downhill. No rate or simulation uses it. Against the tabulated enthalpies of 12 reductions of gaseous halides and oxides by H₂, the mean absolute error was 0.46 eV (20% of the mean size) in ωB97M-V, 0.55 (23%) in ωB97M(2) and 0.35 (15%) in CCSD(T). So ωB97M-V missed our pass mark (0.5 eV and 15%). On the 26 reactions by which the slabs' methods were checked, the mean absolute error was 0.72 eV (21% of the mean size) in ωB97M-V, 0.85 (25%) in ωB97M(2) and 0.32 (9.4%) in CCSD(T). On the 3 that burn ligands, the mean absolute error was 1.68 eV (2.7% of the mean size) in ωB97M-V, 1.68 (2.7%) in ωB97M(2) and 0.32 (2.1%) in CCSD(T) (on the 1 that gave a value). No scored case had Rh or Ir.", "enthalpy_at_25_°C_eV": {"CCSD(T)": 0.34, "ωB97M-V": 0.23, "ωB97M(2)": 1.16}}}, "doses": [{"dose": "Ru(dmbd)(CO)3", "sum": "Ru(dmbd)(CO)3(g) → Ru(CO)2* + dmbd(g) + CO(g)", "steps": [{"step": "Ru(dmbd)(CO)3(g) → Ru(dmbd)(CO)3*", "rev-vdW-DF2": [-1.4, 0.0, 3.7, 3.7, 3.6], "r²SCAN+rVV10": [-1.39, 0.0, 3.7, 3.7, 3.6], "optB88-vdW": [-1.59, 0.0, 3.7, 3.7, 3.6], "RPBE": [0.14, 0.14, -3.8, -3.5, -3.2]}, {"step": "Ru(dmbd)(CO)3* → Ru(CO)3* + dmbd*", "note": "Its top is the highest of several saddles.", "rev-vdW-DF2": [-2.62, 6.9, 7.9, 8.5], "r²SCAN+rVV10": [-2.54, 0.56, 6.5, 7.5, 8.3], "optB88-vdW": [-2.57, 6.9, 7.8, 8.5], "RPBE": [-2.78, 0.41, 8.1, 8.9, 9.4], "bonds_at_the_saddle": "Ru–C 2.21 Å", "log10_prefactor": 12.5}, {"step": "dmbd* → dmbd(g)", "rev-vdW-DF2": [2.01, 2.01, -3.0, 0.6, 3.2], "r²SCAN+rVV10": [1.93, 1.93, -2.3, 1.3, 3.7], "optB88-vdW": [2.09, 2.09, -3.9, -0.1, 2.6], "RPBE": [0.9, 0.9, 8.8, 10.4, 11.5], "log10_prefactor": 18.3}, {"step": "Ru(CO)3* → Ru(CO)2* + CO*", "rev-vdW-DF2": [0.96, 1.55, -3.7, -0.9, 1.1], "r²SCAN+rVV10": [1.18, 1.76, -6.0, -2.8, -0.6], "optB88-vdW": [0.87, 1.52, -3.4, -0.7, 1.2], "RPBE": [0.83, 1.77, -6.1, -2.9, -0.6], "bonds_at_the_saddle": "Ru–C 3.48 Å", "log10_prefactor": 12.7}, {"step": "CO* → CO(g)", "rev-vdW-DF2": [0.86, 0.86, 6.8, 8.2, 9.2], "r²SCAN+rVV10": [0.86, 0.86, 6.7, 8.2, 9.1], "optB88-vdW": [0.88, 0.88, 6.6, 8.0, 9.0], "RPBE": [0.59, 0.59, 9.6, 10.5, 11.1], "log10_prefactor": 15.7}]}, {"dose": "AlH3(N(CH3)3)", "sum": "6 AlH3(N(CH3)3)(g) + Ru(CO)2* → RuAl6(s) + 6 N(CH3)3(g) + 2 CO(g) + 9 H2(g)", "steps": [{"step": "AlH3(N(CH3)3)(g) → AlH3(N(CH3)3)*", "times": "6", "rev-vdW-DF2": [-2.11, 0.0, 4.9, 4.9, 4.9], "r²SCAN+rVV10": [-2.33, 0.0, 4.9, 4.9, 4.9], "optB88-vdW": [-2.07, 0.0, 4.9, 4.9, 4.9], "RPBE": [-1.28, 0.0, 4.9, 4.9, 4.9]}, {"step": "AlH3(N(CH3)3)* → AlH3* + N(CH3)3*", "times": "6", "rev-vdW-DF2": [0.11, 0.75, 6.8, 8.1, 9.0], "r²SCAN+rVV10": [0.17, 0.89, 5.4, 6.9, 8.0], "optB88-vdW": [0.09, 0.74, 6.9, 8.2, 9.0], "RPBE": [0.17, 0.61, 8.3, 9.3, 10.0], "bonds_at_the_saddle": "Al–N 4.18 Å", "log10_prefactor": 14.7}, {"step": "N(CH3)3* → N(CH3)3(g)", "times": "6", "rev-vdW-DF2": [0.99, 0.99, 7.2, 8.8, 9.9], "r²SCAN+rVV10": [1.07, 1.07, 6.4, 8.1, 9.3], "optB88-vdW": [1.05, 1.05, 6.6, 8.3, 9.5], "RPBE": [0.17, 0.17, 13.0, 13.1, 13.1], "log10_prefactor": 17.5}, {"step": "Ru(CO)2* → Ru(CO)* + CO*", "rev-vdW-DF2": [1.45, 2.0, -8.7, -5.1, -2.5], "r²SCAN+rVV10": [1.65, 2.22, -11.1, -7.0, -4.2], "optB88-vdW": [1.36, 1.98, -8.6, -5.0, -2.4], "RPBE": [1.35, 2.21, -11.0, -7.0, -4.1], "bonds_at_the_saddle": "Ru–C 3.40 Å", "log10_prefactor": 12.5}, {"step": "AlH3* → AlH2* + H*", "times": "6", "rev-vdW-DF2": [0.36, 0.83, 4.9, 6.3, 7.3], "r²SCAN+rVV10": [0.65, 1.09, 2.2, 4.1, 5.5], "optB88-vdW": [0.33, 0.84, 4.8, 6.3, 7.3], "RPBE": [0.28, 0.8, 5.2, 6.6, 7.6], "bonds_at_the_saddle": "Al–H 3.27 Å", "log10_prefactor": 13.6}, {"step": "AlH2* → AlH* + H*", "times": "6", "rev-vdW-DF2": [0.51, 0.82, 4.4, 5.9, 7.0], "r²SCAN+rVV10": [0.71, 1.06, 1.9, 3.8, 5.2], "optB88-vdW": [0.47, 0.75, 5.2, 6.6, 7.5], "RPBE": [0.43, 0.86, 4.0, 5.6, 6.7], "bonds_at_the_saddle": "Al–H 3.61 Å", "log10_prefactor": 13.1}, {"step": "Ru(CO)* → Ru* + CO*", "rev-vdW-DF2": [1.42, 1.91, -8.1, -4.6, -2.2], "r²SCAN+rVV10": [1.49, 1.99, -9.0, -5.4, -2.8], "optB88-vdW": [1.35, 1.91, -8.1, -4.6, -2.2], "RPBE": [1.37, 2.17, -10.9, -7.0, -4.2], "bonds_at_the_saddle": "Ru–C 3.42 Å", "log10_prefactor": 12.2}, {"step": "AlH* → Al* + H*", "times": "6", "rev-vdW-DF2": [0.35, 0.68, 5.4, 6.7, 7.6], "r²SCAN+rVV10": [0.51, 0.93, 2.8, 4.5, 5.8], "optB88-vdW": [0.31, 0.61, 6.2, 7.3, 8.1], "RPBE": [0.26, 0.7, 5.2, 6.6, 7.5], "bonds_at_the_saddle": "Al–H 3.46 Å", "log10_prefactor": 12.7}, {"step": "CO* → CO(g)", "times": "2", "values": "as above"}, {"step": "2 H* → H2*", "times": "9", "rev-vdW-DF2": [0.34, 1.19, 0.7, 2.8, 4.3], "r²SCAN+rVV10": [0.15, 1.0, 2.8, 4.5, 5.8], "optB88-vdW": [0.44, 1.35, -1.0, 1.4, 3.2], "RPBE": [0.33, 1.31, -0.6, 1.8, 3.5], "bonds_at_the_saddle": "H–H 1.11 Å", "log10_prefactor": 13.3}, {"step": "H2* → H2(g)", "times": "9", "rev-vdW-DF2": [0.05, 0.05, 11.7, 11.7, 11.6], "r²SCAN+rVV10": [0.04, 0.04, 11.8, 11.7, 11.6], "optB88-vdW": [0.06, 0.06, 11.6, 11.6, 11.5], "RPBE": [-0.01, 0.0, 12.3, 12.1, 12.0], "log10_prefactor": 12.1}, {"step": "Ru* → Ru(s)", "reaction_energy_eV": {"rev-vdW-DF2": -1.54, "r²SCAN+rVV10": -1.83, "optB88-vdW": -1.37, "RPBE": -1.11}}, {"step": "1/6 Ru(s) + Al* → 1/6 RuAl6(s)", "times": "6", "reaction_energy_eV": {"rev-vdW-DF2": -1.14, "r²SCAN+rVV10": -1.45, "optB88-vdW": -1.07, "RPBE": -1.1}}]}]}, "competing_reactions": {"fastest_steps_of_each_reactant_and_ligand": {"Ru(dmbd)(CO)3*": [{"step": "Ru(dmbd)(CO)3* → Ru(CO)3* + dmbd*", "values": "as above"}, {"step": "Ru(dmbd)(CO)3* → Ru(dmbd)(CO)3(g)", "rev-vdW-DF2": [1.4, 1.4, 4.1, 6.7, 8.5], "r²SCAN+rVV10": [1.39, 1.39, 4.2, 6.8, 8.5], "optB88-vdW": [1.59, 1.59, 2.1, 5.0, 7.0], "RPBE": [-0.14, 0.0, 13.0, 13.1, 13.1], "log10_prefactor": 19.0}, {"step": "Ru(dmbd)(CO)3* → Ru(CH3C(CH2)C(CH2)CH2)(CO)3* + H*", "note": "Its top is the highest of several saddles.", "rev-vdW-DF2": [-0.94, 0.89, 3.9, 5.4, 6.4], "r²SCAN+rVV10": [-0.75, 0.91, 3.7, 5.2, 6.2], "optB88-vdW": [-0.93, 0.95, 3.4, 4.9, 6.0], "RPBE": [-0.72, 1.11, 1.7, 3.5, 4.8], "bonds_at_the_saddle": "C–H 1.54 Å", "log10_prefactor": 13.2}], "AlH3(N(CH3)3)*": [{"step": "AlH3(N(CH3)3)* → AlH3* + N(CH3)3*", "values": "as above"}, {"step": "AlH3(N(CH3)3)* → AlH2(N(CH3)3)* + H*", "rev-vdW-DF2": [0.66, 0.88, 4.6, 6.1, 7.2], "r²SCAN+rVV10": [0.79, 1.01, 3.2, 5.0, 6.2], "optB88-vdW": [0.63, 0.86, 4.7, 6.3, 7.3], "RPBE": [0.59, 0.84, 5.0, 6.5, 7.5], "bonds_at_the_saddle": "Al–H 3.76 Å", "log10_prefactor": 13.9}, {"step": "AlH3(N(CH3)3)* → AlH3(N(CH3)3)(g)", "rev-vdW-DF2": [2.11, 2.11, -3.4, 0.4, 3.0], "r²SCAN+rVV10": [2.33, 2.33, -5.8, -1.6, 1.3], "optB88-vdW": [2.07, 2.07, -3.0, 0.7, 3.2], "RPBE": [1.28, 1.28, 5.4, 7.7, 9.2], "log10_prefactor": 18.9}], "dmbd*": [{"step": "dmbd* → CH3C(CH2)C(CH2)CH2* + H*", "rev-vdW-DF2": [0.31, 1.35, -0.1, 2.1, 3.7], "r²SCAN+rVV10": [1.42, -0.8, 1.5, 3.2], "optB88-vdW": [0.23, 1.42, -0.8, 1.5, 3.2], "RPBE": [0.35, 1.53, -2.0, 0.5, 2.3], "bonds_at_the_saddle": "C–H 1.63 Å", "log10_prefactor": 14.0}, {"step": "dmbd* → dmbd(g)", "values": "as above"}], "CO*": [{"step": "CO* → CO(g)", "values": "as above"}, {"step": "CO* → C* + O*", "rev-vdW-DF2": [-0.47, 0.68, 4.5, 5.7, 6.5], "r²SCAN+rVV10": [-0.29, 0.87, 2.5, 4.0, 5.1], "optB88-vdW": [-0.59, 0.61, 5.3, 6.3, 7.0], "RPBE": [-0.27, 1.0, 1.1, 2.9, 4.1], "bonds_at_the_saddle": "C–O 2.13 Å", "log10_prefactor": 11.7}], "N(CH3)3*": [{"step": "N(CH3)3* → N(CH3)3(g)", "values": "as above"}, {"step": "N(CH3)3* → CH3N(CH2)CH3* + H*", "rev-vdW-DF2": [-0.06, 1.38, -0.6, 1.7, 3.3], "r²SCAN+rVV10": [0.17, 1.44, -1.1, 1.3, 3.0], "optB88-vdW": [-0.16, 1.45, -1.3, 1.1, 2.8], "RPBE": [-0.04, 1.52, -2.0, 0.5, 2.3], "bonds_at_the_saddle": "C–H 1.48 Å", "log10_prefactor": 13.9}]}, "the_precursor_alone": {"about": "One dose and purge of the precursor on the clean face at 400 °C, in rev-vdW-DF2's simulation.", "gases_given_off_less_taken_up_per_nm2": {"CO(g)": 3.0, "dmbd(g)": 2.4, "H2(g)": 0.6, "CH2CCH2(g)": 0.079, "C2H2(g)": 0.02, "CH3(g)": 0.012}, "left_on_each_nm2": {"CH2C(CH2)C(CH2)CH2*": 0.45, "Ru(CO)*": 0.059, "CHCC*": 0.057}, "one_of_its_routes": "Ru(dmbd)(CO)3(g) → Ru(CO)2* + dmbd(g) + CO(g)", "steps": [{"step": "Ru(dmbd)(CO)3(g) → Ru(dmbd)(CO)3*", "values": "as above"}, {"step": "Ru(dmbd)(CO)3* → Ru(CO)3* + dmbd*", "values": "as above"}, {"step": "dmbd* → dmbd(g)", "values": "as above"}, {"step": "Ru(CO)3* → Ru(CO)2* + CO*", "values": "as above"}, {"step": "CO* → CO(g)", "values": "as above"}]}, "by_thermodynamics": {"about": "Each reactant's most favourable overall reaction by itself or with the film, whatever its rate, among the calculated solids and this network's gases, by rev-vdW-DF2's free energy at 300 °C.", "Ru(dmbd)(CO)3": {"reaction": "2 RuAl(s) + Ru(dmbd)(CO)3(g) → Al2O3(s) + 3 Ru(s) + 13/2 C(s) + 5/2 CH4(g)", "electronic energy, and free energy at 200, 300 and 400 °C with each gas at 1 bar, in eV": {"rev-vdW-DF2": [-11.06, -11.17, -11.17, -11.16], "r²SCAN+rVV10": [-11.71, -11.82, -11.82, -11.81], "optB88-vdW": [-11.53, -11.64, -11.64, -11.63], "RPBE": [-8.08, -8.19, -8.19, -8.18]}, "agreement": "The functionals agree on the sign at 300 °C, where they differ by up to 3.63 eV, or 34% of its mean size."}, "AlH3(N(CH3)3)": {"reaction": "AlH3(N(CH3)3)(g) → AlN(s) + 3 CH4(g)", "electronic energy, and free energy at 200, 300 and 400 °C with each gas at 1 bar, in eV": {"rev-vdW-DF2": [-4.87, -5.97, -6.21, -6.44], "r²SCAN+rVV10": [-5.29, -6.39, -6.63, -6.86], "optB88-vdW": [-4.94, -6.04, -6.27, -6.5], "RPBE": [-4.98, -6.09, -6.32, -6.55]}, "agreement": "The functionals agree on the sign at 300 °C, where they differ by up to 0.42 eV, or 7% of its mean size."}}, "decomposition_in_the_gas": {"method": "Single points in Gaussian bases in our DFT code, on PBE0-D3(BJ) structures, for the single steps that a search with the learned potential OrbMol-v2 found likeliest. Saddles have transition-state theory's rates, and bonds that break without one a ceiling, from rejoining at every collision. The rates are for 10 Pa of the vapour in 100 Pa of N2, and are forward ones alone, so less is lost where the products rejoin. Surfaces, chains and routes of several steps aren't counted, and can be far faster. Against 5 measured rates of silanes' and aluminium alkyls' eliminations at high pressure, the rates were off by a mean factor of 18.1 in ωB97M-V, 19.8 in PBE0-D3(BJ) and 86.0 in r²SCAN-D4. As free-energy barriers, in ωB97M-V, 8 differences between them of over 0.2 eV (0.68 on average) were 29% off, and 100% had the right sign. So ωB97M-V missed our pass mark (tenfold, with differences under 50% off and 85% right in sign). No transition metal's rate was checked, nor the slowing at low pressure. These rates aren't in the simulation.", "Ru(dmbd)(CO)3": {"fastest_at_400_°C": "Ru(dmbd)(CO)3 → Ru(dmbd)(CO)2 + CO", "log10 of a ceiling on the calculated channels' forward rate per second at 200, 300 and 400 °C": {"ωB97M-V": [0.7, 3.8, 5.8], "PBE0-D3(BJ)": [-1.4, 2.1, 4.5], "r²SCAN-D4": [-1.9, 1.7, 4.2], "ωB97M(2)": [-1.0, 2.4, 4.8], "CCSD(T)": [0.2, 3.4, 5.5]}}, "AlH3(N(CH3)3)": {"fastest_at_400_°C": "AlH3(N(CH3)3) → AlH3 + N(CH3)3", "log10 of a ceiling on the calculated channels' forward rate per second at 200, 300 and 400 °C": {"ωB97M-V": [2.3, 4.2, 5.3], "PBE0-D3(BJ)": [2.3, 4.2, 5.3], "r²SCAN-D4": [2.0, 4.1, 5.2], "ωB97M(2)": [2.2, 4.2, 5.3], "CCSD(T)": [2.1, 4.1, 5.3]}}}}, "simulated_growth": {"about": "Simulated every 25 °C. Growth is the metal's atoms a nm² in the last cycle, and counts from 0.15. It's unlimited, as in chemical vapour deposition, if it's over 30 or if a dose of the precursor by itself still deposits over a quarter as much after 200 to 1,900 s of it, on the shared steps, which lack any traps or routes that this cycle's add. That deposit may then still be changing, by tenfold or more. What one reactant deposits otherwise is named at about that share, and etching is a net loss of the metal. Such rates assume an endless supply of gas. Self-limited growth needn't be saturated, since the cycle may clear the residues that stop a reactant by itself. A window is where growth is self-limited, the metal's share of the deposit is within 9 at.% of the film's, the precursor doesn't go on depositing with its residues, and no foreign solid is named. One is named only if it's favoured at the end of every dose (in unlimited growth, of the precursor's), among the elements and the incomplete set of compounds, nearly all binary, that were calculated. The face also has to hold over one atom a nm² of each of its foreign elements, even if only in whole ligands, so a solid may be favoured within a window too. Of several, the one that gains most for each of its atoms is named, though another may be more stable. All four functionals put every checked deposition from a halide, a carbonyl or RuO4 too far uphill, by about half of its enthalpy's mean size, so a lack of growth, or etching, may be false even where they agree.", "doubt": "Any metal from the precursor by itself grows at this compound face's rates, though it would soon cover the face, so such growth may be false. The precursor's carbon has no sink in the model's main runs, so any that stays shuts the face, and limits the growth by assumption. A lack of deposition by the precursor alone, or a window's upper end, is therefore no sign that it's stable. In the other limit, if its carbon can also become graphite with no barrier, which may be too easy, the precursor alone first goes on depositing at 425 °C in rev-vdW-DF2. Only bare C atoms and chains become graphite, so any other fragments can jam the face, and delay that by over 100 K. No calculated solid limits how fast AlH3 can leave, so that volatility is assumed.", "rev-vdW-DF2": {"outcomes": {"50 to 100 °C": "no growth of RuAl, with solid C favoured", "125 °C": "no growth of RuAl, with solid Al2O3 favoured", "150 °C": "no growth of RuAl, with solid Al2O3 favoured; the co-reactant by itself, from the clean face, goes on depositing its own metal", "175 to 375 °C": "the cycles deposit an excess of the co-reactant's metal, with solid Al2O3 favoured; the co-reactant by itself, from the clean face, goes on depositing its own metal", "400 to 650 °C": "unlimited growth, off the film's composition, with solid C favoured; the co-reactant by itself, from the clean face, goes on depositing its own metal"}, "°C": [100, 150, 200, 250, 300, 350, 400], "Ru in a cycle": [0, 0, 0, 0, 0, 0.0087, 0.17], "Al in a cycle": [0.0068, 0.44, 14, 230, 2600, 21000, 120000], "Ru from the precursor alone, with no sink for its carbon": [0, 0, 0, 0, 0, 0, 0.056], "Ru from the precursor alone, if its residues can form solids, and its carbon graphite, with no barrier": [0, 0, 0, 0, 0, 0, 0.056], "atoms from AlH3(N(CH3)3) alone, in one dose after a long exposure of the clean face": [0.0068, 0.37, 12, 230, 2600, 21000, 120000], "still_changing_in_the_last_cycle": "125 °C", "C left in broken ligands by its first dose": [0.0071], "at_150_°C_where_the_cycles_give_no_growth": {"left_on_each_nm2": {"Al*": 7.1, "H*": 5.6, "AlH3*": 5.4}}}, "r²SCAN+rVV10": {"outcomes": {"50 to 200 °C": "no growth of RuAl, with solid C favoured", "225 °C": "no growth of RuAl, with solid Al2O3 favoured; the co-reactant by itself, from the clean face, goes on depositing its own metal", "250 to 450 °C": "the cycles deposit an excess of the co-reactant's metal, with solid Al2O3 favoured; the co-reactant by itself, from the clean face, goes on depositing its own metal", "475 to 650 °C": "unlimited growth, off the film's composition, with solid C favoured; the co-reactant by itself, from the clean face, goes on depositing its own metal"}, "°C": [100, 150, 200, 250, 300, 350, 400], "Ru in a cycle": [0, 0, 0, 0, 0, 0, 0.0051], "Al in a cycle": [0, 0, 0.036, 1.2, 20, 180, 1600], "Ru from the precursor alone, with no sink for its carbon": [0, 0, 0, 0, 0, 0, 0], "Ru from the precursor alone, if its residues can form solids, and its carbon graphite, with no barrier": [0, 0, 0, 0, 0, 0, 0], "atoms from AlH3(N(CH3)3) alone, in one dose after a long exposure of the clean face": [0, 0, 0.026, 0.91, 18, 180, 1600], "still_changing_in_the_last_cycle": "225 °C", "C left in broken ligands by its first dose": [0.0068, 0.019], "at_225_°C_where_the_cycles_give_no_growth": {"left_on_each_nm2": {"AlH3*": 5.4, "Al*": 5.0, "H*": 0.69}}}, "optB88-vdW": {"outcomes": {"50 to 125 °C": "no growth of RuAl, with solid C favoured", "150 °C": "no growth of RuAl, with solid Al2O3 favoured", "175 to 375 °C": "the cycles deposit an excess of the co-reactant's metal, with solid Al2O3 favoured; the co-reactant by itself, from the clean face, goes on depositing its own metal", "400 to 475 °C": "unlimited growth, off the film's composition, with solid Al2O3 favoured; the co-reactant by itself, from the clean face, goes on depositing its own metal", "500 to 650 °C": "unlimited growth, off the film's composition, with solid C favoured; the co-reactant by itself, from the clean face, goes on depositing its own metal"}, "°C": [100, 150, 200, 250, 300, 350, 400], "Ru in a cycle": [0, 0, 0, 0, 0, 0.011, 0.21], "Al in a cycle": [0.0069, 0.1, 6.5, 110, 1300, 11000, 66000], "Ru from the precursor alone, with no sink for its carbon": [0, 0, 0, 0, 0, 0, 0.067], "Ru from the precursor alone, if its residues can form solids, and its carbon graphite, with no barrier": [0, 0, 0, 0, 0, 0, 0.067], "atoms from AlH3(N(CH3)3) alone, in one dose after a long exposure of the clean face": [0.008, 0.15, 5.8, 110, 1300, 11000, 66000], "still_changing_in_the_last_cycle": "150 °C", "C left in broken ligands by its first dose": [0, 0, 0.015], "at_150_°C_where_the_cycles_give_no_growth": {"left_on_each_nm2": {"H*": 11, "Al*": 5.5, "AlH3*": 5.4}}}, "RPBE": {"outcomes": {"50 to 150 °C": "no growth of RuAl", "175 to 650 °C": "the cycles deposit an excess of the co-reactant's metal; the co-reactant by itself, from the clean face, goes on depositing its own metal"}, "°C": [100, 150, 200, 250, 300, 350, 400], "Ru in a cycle": [0, 0, 0, 0, 0, 0, 0], "Al in a cycle": [0, 0.11, 6.7, 120, 1400, 10000, 51000], "Ru from the precursor alone, with no sink for its carbon": [0, 0, 0, 0, 0, 0, 0], "Ru from the precursor alone, if its residues can form solids, and its carbon graphite, with no barrier": [0, 0, 0, 0, 0, 0, 0], "atoms from AlH3(N(CH3)3) alone, in one dose after a long exposure of the clean face": [0, 0.15, 6.0, 120, 1400, 10000, 51000], "still_changing_in_the_last_cycle": "150 °C", "C left in broken ligands by its first dose": [0, 0, 0, 0, 0, 0, 0], "at_150_°C_where_the_cycles_give_no_growth": {"left_on_each_nm2": {"AlH3*": 5.4, "H*": 5.1, "Al*": 3.6}}}, "rev-vdW-DF2, if every adsorbate crowds every other": {"50 to 150 °C": "no growth of RuAl, with solid C favoured", "175 °C": "no growth of RuAl, with solid C favoured; the co-reactant by itself, from the clean face, goes on depositing its own metal", "200 to 225 °C": "no growth of RuAl, with solid Al2O3 favoured; the co-reactant by itself, from the clean face, goes on depositing its own metal", "250 to 400 °C": "the cycles deposit an excess of the co-reactant's metal, with solid Al2O3 favoured; the co-reactant by itself, from the clean face, goes on depositing its own metal", "425 to 650 °C": "unlimited growth, off the film's composition, with solid C favoured; the co-reactant by itself, from the clean face, goes on depositing its own metal"}}, "one_simulated_cycle": {"about": "Cycle 69 of rev-vdW-DF2's simulation at 400 °C, on each nm². Only the largest amounts are given.", "doses": [{"dose": "Ru(dmbd)(CO)3", "gases_given_off_less_taken_up": {"CO(g)": 0.28, "Ru(dmbd)(CO)3(g)": -0.17, "dmbd(g)": 0.17}, "left_after_its_purge": {"Al*": 8.5, "Ru(CO)2*": 2.8, "Ru(CO)*": 1.3}, "change_in_solids": {"Al(s)": -0.22, "RuAl6(s)": 0.037}}, {"dose": "AlH3(N(CH3)3)", "gases_given_off_less_taken_up": {"AlH3(N(CH3)3)(g)": -430000, "N(CH3)3(g)": 430000, "AlH3(g)": 300000, "H2(g)": 190000, "CO(g)": 0.12, "H2O(g)": 0.11, "CH4(g)": 0.11}, "left_after_its_purge": {"Al*": 8.6, "Ru(CO)2*": 2.6, "Ru(CO)*": 1.3}, "change_in_solids": {"Al(s)": 120000, "RuAl6(s)": 0.062}}]}, "simulated_window_up_to_400_°C": {"rev-vdW-DF2": "none", "r²SCAN+rVV10": "none", "optB88-vdW": "none", "RPBE": "none", "agreement": "No functional has one.", "rev-vdW-DF2, if every adsorbate crowds every other": "none"}}